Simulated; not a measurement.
{"formula": "TlSbO3", "space_group": "P-31c", "property": "band gap under pressure", "method": {"name": "r²SCAN+rVV10, from cells of slightly less and more volume with the shape and atoms relaxed, at 0 K", "program": "dft", "known_error": "In our tests of r²SCAN on nine mostly stiff crystals without moments, the gap's dE/d ln V was on average 1.0 eV from the measured one and its dE/dP 7 meV per GPa, though a soft crystal's error per GPa can be many times that."}, "notes": ["Its molecules, chains or layers are only weakly bound to one another, so the modulus, and any slope per GPa, is rough.", "The slopes leave out spin–orbit coupling, which can change them.", "The remaining notes are on the crystal's structure and ground state.", "The gap in r²SCAN+rVV10 is typically 20 to 30% too narrow, by our tests."], "structure": {"cell": {"a": 5.322, "c": 14.044}, "sites": [["Tl", "4f", "1/3", "2/3", 0.5628], ["Sb", "2a", 0, 0, 0.25], ["Sb", "2c", "1/3", "2/3", 0.25], ["O", "12i", 0.0477, 0.3333, 0.1711]], "relaxed_in": "r²SCAN+rVV10", "starting_structure": "a calculated one from the Open Quantum Materials Database"}, "values": {"gap_slope_with_pressure_meV_per_GPa": -199, "gap_slope_with_log_volume_eV": 5.1, "least_direct_gap_slope_with_log_volume_eV": 5.39, "hydrostatic_bulk_modulus_GPa": 25.7}, "ground_state": {"method": "r²SCAN+rVV10", "program": "dft", "energy_above_hull_meV_per_atom": 0, "band_gap_eV": 2.73, "band_gap_with_spin_orbit_eV": 2.66, "magnetic_order": "none"}, "notes_on_the_results": {"notes": ["With 2% less and more volume (steps of 0.02 in ln V), and the shape and atoms relaxed, the pressure changes by +0.60 and −0.43 GPa, which is a bulk modulus of 25.7 GPa. Each 1% of volume changes a by 0.03% and c by 0.93%.", "The r²SCAN+rVV10 gap changes by −103 meV when squeezed and by +101 meV when stretched, so dE/d ln V is 5.10 eV and dE/dP is −198.5 meV per GPa.", "The least direct gap changes by −111 meV when squeezed and by +104 meV when stretched, so its dE/d ln V is 5.39 eV and its dE/dP is −210.0 meV per GPa."]}, "run_times": {"this_property": ["r²SCAN+rVV10 relaxation in a fixed cell, 5 runs (20 atoms, 147 k-points): from 7 s (1 step) to 18 s (5 steps) on 16 vCPUs (AMD EPYC), summing to 60 s.", "r²SCAN+rVV10 single point with band energies, 3 runs (20 atoms, 48 k-points, bands at 32 k-points): 6 to 11 s each on 16 vCPUs (AMD EPYC), summing to 24 s.", "Together these used 22 vCPU-minutes."]}}